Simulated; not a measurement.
{"formula": "RbC8", "space_group": "Fddd", "property": "relaxed structure and ground state", "method": {"name": "PBE+D3", "program": "dft", "in_general": "The crystal is relaxed with density functional theory in a plane-wave PAW code, using PBE+D3, with spin. That is PBE, a GGA functional, with the D3(BJ) correction for dispersion forces. DFT starts from a learned potential's guess (PET-MAD or PET-OMat) where that lies near the starting structure, and from the starting structure too where the guess goes far. A few collinear magnetic orders are tried wherever a moment survives, and the relaxation keeps the starting symmetry unless such an order lowers it. All this is at 0 K, for perfectly ordered crystals, without zero-point energy, spin–orbit coupling or a Hubbard U."}, "values": {"volume_Å3_per_atom": 13.3, "density_g_per_cm3": 2.52, "formation_energy_eV_per_atom": -0.023, "band_gap_eV": 0.0, "magnetic_order": "none"}, "structure": {"origin_choice": 2, "cell": {"a": 4.961, "b": 8.593, "c": 22.456}, "sites": [["Rb", "8a", 0.125, 0.125, 0.125], ["C", "32h", 0.125, 0.2917, 0], ["C", "32h", 0.125, 0.2917, 0.5012]], "relaxed_in": "PBE+D3", "starting_structure": "a calculated one from the Alexandria database", "before_relaxation": {"space_group": "Fddd", "origin_choice": 2, "cell": {"a": 4.96, "b": 8.593, "c": 22.802}, "sites": [["Rb", "8a", 0.125, 0.125, 0.125], ["C", "32h", 0.125, 0.2916, 0], ["C", "32h", 0.1249, 0.2917, 0.501]]}}, "notes_on_the_results": {"notes": ["Relaxed RbC₈: space group Fddd, 18 atoms in the primitive cell, 13.30 Å³ per atom, 2.52 g/cm³", "Neighbours: Rb has 12 C (8 at 3.15 and 4 at 3.17 Å). C1 has 3 C at 1.43 Å and 2 Rb at 3.15 Å. C2 has 3 C at 1.43 Å and 1 Rb at 3.17 Å.", "Formation energy: −0.023 eV per atom, from bcc Rb (space group Im-3m) and graphite (space group P6_3/mmc).", "Magnetism: no moments survive from a start with parallel spins.", "Band gap (PBE+D3): none, so it is a metal. The density of states at the Fermi level, averaged over about 0.1 eV, is 0.21 per eV per atom."]}, "run_times": {"this_calculation": ["The learned potential PET-MAD, first guess at the structure, which DFT may not use (18 atoms): 13 s on 4 vCPUs (AMD EPYC).", "PBE+D3 single point, 4 runs (18 atoms): from 7 s (160 k-points, light settings) to 13 s (400 k-points) on 4 vCPUs (AMD EPYC), summing to 40 s.", "PBE+D3 relaxation (18 atoms, 243 k-points, 5 steps): 12 s on 16 vCPUs (Intel Xeon).", "PBE+D3 single point with band energies (18 atoms, 225 k-points, bands at 176 k-points): 12 s on 16 vCPUs (Intel Xeon).", "s-dftd3, D3 dispersion energies at several volumes (18 atoms): 1 s on 4 vCPUs (AMD EPYC).", "Together these used 10 vCPU-minutes."]}}